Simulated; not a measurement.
{"formula": "NaIO4", "space_group": "I4_1/a", "property": "the electronic and static permittivities, Born charges and optical vibrations at Γ", "method": {"name": "the dielectric response, starting from the crystal as relaxed in HSEsol", "program": "our DFT code", "run_in": "HSEsol", "as_run": ["Our DFT code calculated the response to a field and the vibrations at Γ by perturbation theory in HSEsol, for the relaxed crystal. The force constants come from a coarser k-mesh than usual, and are corrected by the change that r²SCAN shows between the two."], "by_quantity": ["birefringence: HSEsol, of the electrons alone, at long wavelengths; in size", "refractive index: HSEsol, of the electrons alone, at long wavelengths"], "in_general": "Perturbation theory gives the electronic permittivity and, except in most magnets, the Born charges. Where it can't take the ground state's functional, another stands in. Harmonic vibrations give the ions' part. Against measurements, r²SCAN's electronic permittivity was typically 5% off (HSE06's 2%), at worst 31% high or 66% low, and the top frequency 3%. Across 120 crystals, r²SCAN's static permittivity was typically 4% off below 20, and 21% above. Our DFT code gives the electrons' response and force constants. A repeat uses VASP. Our own scripts take slopes where runs give only forces or Berry phases, impose symmetry and sum rules, find the modes, and apply Gonze and Lee's formulas."}, "notes": ["Our DFT code calculated the response to a field and the vibrations at Γ by perturbation theory in HSEsol, for the relaxed crystal. The force constants come from a coarser k-mesh than usual, and are corrected by the change that r²SCAN shows between the two."], "structure": {"origin_choice": 2, "cell": {"a": 5.301, "c": 11.655}, "sites": [["Na", "4a", 0, 0.25, 0.125], ["I", "4b", 0, 0.25, 0.625], ["O", "16f", 0.1537, 0.0174, 0.7072]], "relaxed_in": "HSEsol", "starting_structure": "a measured one from the Crystallography Open Database"}, "values": {"electronic_permittivity": 2.84, "static_permittivity": 8.3, "refractive_index": 1.687, "birefringence": 0.043, "lowest_optical_vibration_at_Γ_in_cm⁻¹": 93, "highest_vibration_at_Γ_without_the_longitudinal_shift_in_cm⁻¹": 884, "highest_vibration_at_Γ_with_the_longitudinal_shift_in_cm⁻¹": 911}, "notes_on_the_results": {"notes": ["Electronic permittivity ε∞, with the ions held: 2.80 in the plane of a and b and 2.94 along c, with a mean of 2.84. Well below the gap and above the vibrations, the mean gives a refractive index of 1.687, and the birefringence is 0.043, with the higher index for a field along c.", "Born charges in e, as means over directions: Na +1.29, I +3.82 (principal values +3.50, +3.50 and +4.46), O −1.28 (principal values −1.70, −1.13 and −1.00).", "Static permittivity, with the ions free and the cell held: 8.19 in the plane of a and b and 8.59 along c, with a mean of 8.32. Of the 5.48 that the ions add to the mean, 2.00 comes from the vibration at 126 cm⁻¹ (kinetic energy 82% O and 18% Na), 1.08 from that at 229 cm⁻¹ (85% O and 14% I) and 0.87 from that at 152 cm⁻¹ (71% Na and 21% O). The lowest vibration that adds 0.1 or more is at 120 cm⁻¹ (88% Na), and adds 0.62. The polar vibrations' mean frequency, weighted by what each adds and taken over inverse squares, is 153 cm⁻¹.", "Optical vibrations at Γ, without the longitudinal shift, run from 93 to 884 cm⁻¹, and number 33. The lowest one's kinetic energy is 70% I, 18% O and 13% Na, and the highest one's 84% O and 16% I. With the field that a long polar wave brings, the highest frequency in any direction is 911 cm⁻¹."]}, "run_times": {"this_calculation": ["Our DFT code, HSEsol DFPT Γ-point phonons with their ground state (12 atoms, 32 k-points): 10 min on 16 vCPUs (Intel Xeon).", "Our DFT code, r²SCAN DFPT Γ-point phonons with their ground state, 2 runs (12 atoms): 30 s (32 k-points) and 71 s (5×5×5 k-mesh) on 16 vCPUs (AMD EPYC).", "Our DFT code, HSEsol single point (12 atoms, 32 k-points): 17 s on 16 vCPUs (Intel Xeon).", "Our DFT code, HSEsol DFPT permittivity and Born charges with their ground state (12 atoms, 32 k-points): 4.5 min on 16 vCPUs (AMD EPYC).", "Together these used 4.5 vCPU-hours."]}}